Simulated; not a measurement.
{"formula": "Rh3Ir2Cu", "space_group": "P4/mmm", "property": "orbital make-up of the electronic states", "method": {"name": "r²SCAN, with Löwdin's projections of the states", "program": "our DFT code", "known_error": "In our tests on 61 crystals, our DFT code and VASP agreed within 0.05 eV on a centre and 1 point on a share nine times in ten, but another choice of orbitals often changes a share by 10 to 60% of itself, and typically moves a centre by 0.1 eV, or by 0.3 for an early metal's d and 0.7 for a metal's p."}, "notes": ["Our DFT code projects the states on free atoms' orbitals, made orthogonal by Löwdin's method, and our own script averages over energy, so counts and shares are approximate.", "A shell's centre is the mean energy of the middle 80% of its filled states, over all its element's atoms, and its marks are the means around their 10% and 90% points. Its count includes its share of the bonds, so a formally empty shell has one too.", "Energies are from the Fermi level, and states are counted down to −12 eV. A shell may have gaps between its marks, so its centre is a mean and needn't be a level. Weight in a distant band can pull a mark far out, and the centre too.", "Densities of states are of both spins, and are converged to about 5%, except beside narrow peaks and in dips. Those at the Fermi level are averaged over about 0.1 eV, so beside a steep edge they take in its tail.", "The rest of the states lies in shells that aren't named, such as most elements' outer s, or in no orbital, as between the atoms. Most metals' empty p shells aren't projected on, so their neighbours' counts and shares take in part of that weight.", "These states are calculated without spin–orbit coupling, which would split Ir 5d."], "structure": {"cell": {"a": 2.701, "c": 11.152}, "sites": [["Rh", "1a", 0, 0, 0], ["Rh", "2g", 0, 0, 0.3385], ["Ir", "2h", 0.5, 0.5, 0.1731], ["Cu", "1d", 0.5, 0.5, 0.5]], "relaxed_in": "r²SCAN", "starting_structure": "a calculated one from the Alexandria database"}, "values": {"filled_shells": {"Rh 4d": {"electrons_per_atom": 8.2, "centre_eV": -3.14, "lower_mark_eV": -5.9, "upper_mark_eV": -0.7}, "Ir 5d": {"electrons_per_atom": 7.8, "centre_eV": -3.85, "lower_mark_eV": -6.4, "upper_mark_eV": -0.9}, "Cu 3d": {"electrons_per_atom": 9.7, "centre_eV": -2.71, "lower_mark_eV": -4.2, "upper_mark_eV": -1.3}}, "states_at_the_fermi_level_per_eV_per_atom": 1.03, "mean_states_per_eV_per_atom_in_ranges_from_the_fermi_level": {"−1.5 to 0 eV": 1.15, "−0.3 to 0 eV": 0.96, "0 to 0.3 eV": 1.21, "0 to 1.5 eV": 0.9}, "shares_at_the_fermi_level_percent": {"Rh 4d": 54, "Ir 5d": 35, "Cu 3d": 5, "the rest": 6}, "states_at_the_fermi_level_per_eV_per_atom_of_its_element": {"Rh 4d": 1.11, "Ir 5d": 1.08, "Cu 3d": 0.32}}, "ground_state": {"method": "r²SCAN", "program": "our DFT code", "energy_above_hull_meV_per_atom": 31, "magnetic_order": "none"}, "notes_on_the_results": {"notes": ["Within 1.5 eV of the Fermi level the density of states, per eV and atom and averaged over about 0.1 eV, is highest (1.51) at −1.25 eV. Within 1.5 eV of the Fermi level it is lowest (0.29) at the upper end of that range."]}, "run_times": {"this_property": ["Our DFT code, r²SCAN single point with density of states (6 atoms, 676 k-points, 3,456-point k-mesh for the density of states): 19 s on 4 vCPUs (AMD EPYC)."]}}